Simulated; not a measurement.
{"formula": "Zr6Pd5Pt", "space_group": "P-1", "property": "electric field gradients and quadrupole couplings", "method": {"name": "r²SCAN", "program": "our DFT code", "known_error": "These runs use our DFT code's usual PAW data, as the ground state did."}, "notes": ["The gradients are for atoms at rest. Vzz is the tensor's principal value of largest size. A coupling is the size of eQVzz/h, for the isotope's tabulated quadrupole moment Q (Stone, IAEA, INDC(NDS)-0833, 2021). A site's number counts its element's sites in the structure's order.", "Spin–orbit coupling is left out, which can move the gradients at and beside Pt. In our tests it moved some heavy elements' by next to nothing, and Bi's in Bi₂Se₃ by over half.", "We haven't compared a gradient at Pt with measurement, so the known error doesn't cover it.", "The gradients are those of the magnetic state, whose order, uneven filling of the orbitals or slight distortion can give a site a gradient or an asymmetry that the structure's symmetry forbids. Where it makes a site's atoms differ, the largest is given. An NQR line leaves out the hyperfine field of that order, which would split it."], "caution": "Some of these results are doubtful; see the notes after them.", "values": {"sites": {"Zr1": {"Vzz_1e21_V_per_m2": 4.59, "asymmetry": 0.5, "isotope": "91Zr", "quadrupole_coupling_size_MHz": 19.5, "highest_NQR_line_MHz": 5.62}, "Zr2": {"Vzz_1e21_V_per_m2": -2.98, "asymmetry": 0.67, "isotope": "91Zr", "quadrupole_coupling_size_MHz": 12.7, "highest_NQR_line_MHz": 3.54}, "Zr3": {"Vzz_1e21_V_per_m2": 1.95, "asymmetry": 0.58, "isotope": "91Zr", "quadrupole_coupling_size_MHz": 8.32, "highest_NQR_line_MHz": 2.36}, "Pd1": {"Vzz_1e21_V_per_m2": -8.39, "asymmetry": 0.63, "isotope": "105Pd", "quadrupole_coupling_size_MHz": 134, "highest_NQR_line_MHz": 37.6}, "Pd2": {"Vzz_1e21_V_per_m2": -6.39, "asymmetry": 0.66, "isotope": "105Pd", "quadrupole_coupling_size_MHz": 102, "highest_NQR_line_MHz": 28.6}, "Pd3": {"Vzz_1e21_V_per_m2": -6.01, "asymmetry": 0.79, "isotope": "105Pd", "quadrupole_coupling_size_MHz": 95.8, "highest_NQR_line_MHz": 26.2}, "Pt": {"Vzz_1e21_V_per_m2": -17.7, "asymmetry": 0.96, "Vzz_axis": "at 80° to its shortest bond (to Zr)"}}}, "structure": {"cell": {"a": 4.744, "b": 6.996, "c": 7.879, "alpha": 116.28, "beta": 105.77, "gamma": 90.1}, "sites": [["Zr", "2i", 0.1792, 0.4298, 0.3584], ["Zr", "2i", 0.1976, 0.9074, 0.318], ["Zr", "2i", 0.4981, 0.7246, 0.9533], ["Pd", "1a", 0, 0, 0], ["Pd", "2i", 0.2836, 0.295, 0.672], ["Pd", "2i", 0.2856, 0.8805, 0.6776], ["Pt", "1c", 0, 0.5, 0]], "relaxed_in": "r²SCAN", "starting_structure": "a calculated one from the Alexandria database"}, "ground_state": {"method": "r²SCAN", "program": "our DFT code", "energy_above_hull_meV_per_atom": 77, "magnetic_order": "antiferromagnetic"}, "notes_on_the_results": {"notes": ["By Löwdin's projections in our DFT code, Pt's d orbitals hold 8.92 electrons, and dxy + dx²−y² − (dxz + dyz)/2 − dz² is −0.02, with z along the axis of Vzz. These counts move charge from anions to cations, so they compare only between sites with like neighbours, and to about 0.03 electron. A positive imbalance makes Vzz more positive, but uneven p orbitals, which aren't counted, often outweigh it.", "The gradient at Pd1, Pd2, Pd3 and Pt is what is left of large parts that cancel. In our repeats of gradients over 0.3 × 10²¹ V/m² that passed our other checks, our DFT code's and VASP's sizes differed by over a quarter at 3 of 36 sites of Pd.", "At Zr1, Zr2, Zr3, Pd1, Pd2 and Pd3, a coarser mesh of k-points may change the gradient by up to a quarter, or by 0.04 × 10²¹ V/m² where it is small.", "Where the asymmetry is near 1, Vzz's sign and axis say little.", "The remaining notes are on the crystal's structure and ground state.", "Only some starts reach its moments, and DFT often gives such a metal moments that the real one lacks, so this one's may not be real."]}, "run_times": {"this_property": ["Our DFT code, r²SCAN single point with electric field gradients (24 atoms, 432 k-points, spin-polarised): 8.7 min on 60 vCPUs (Intel Xeon).", "Our DFT code, r²SCAN single point with electric field gradients on a coarser k-mesh as a check (24 atoms, 245 k-points, spin-polarised): 9.4 min on 16 vCPUs (Intel Xeon).", "Our DFT code, r²SCAN single point (24 atoms, 240 k-points, spin-polarised): 4.0 min on 16 vCPUs (Intel Xeon).", "Together these used 12 vCPU-hours."]}}